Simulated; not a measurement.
{"formula": "Cs2CrP3O10", "space_group": "P2_1/c", "property": "effective masses", "method": {"name": "r²SCAN+U without spin–orbit coupling or phonons, as the bare bands' conductivity masses, averaged over each edge's carriers at 300 K", "program": "The DFT code and BoltzTraP2 26.3.1"}, "notes": ["A carrier's mass is the harmonic mean over directions.", "The distance to the next band is the least at one k-point, among the states within 0.1 eV of the edge.", "The moments are held in their order, which a real crystal may have lost at 300 K. Another order, even of nearly the same energy, can halve or double a heavy mass.", "Values are capped at 50 mₑ. A heavier mass is only rough, and the interpolation's noise can make it far too light.", "These masses can depend strongly on the U, and with the same U two codes differed by a quarter in one of our tests. Real carriers in such a crystal may hop as small polarons, which are left out.", "Coordinates of k are in the reciprocal axes of the conventional cell.", "The remaining notes are on the crystal's structure and ground state.", "In our tests on oxides, the gap in r²SCAN with a U missed measured ones by 0.5 eV on average, and was about as often too wide as too narrow.", "r²SCAN+U can choose the wrong magnetic order, or give one to a crystal that really has none."], "caution": "Some of these results are doubtful; see the notes after them.", "structure": {"cell": {"a": 12.418, "b": 9.009, "c": 9.629, "beta": 95.68}, "sites": [["Cs", "4e", 0.0386, 0.1031, 0.2358], ["Cs", "4e", 0.3542, 0.1153, -0.0044], ["Cr", "4e", 0.3461, 0.6488, 0.8588], ["P", "4e", 0.1868, 0.717, 0.5695], ["P", "4e", 0.2404, 0.038, 0.5786], ["P", "4e", 0.4497, 0.5793, 0.1803], ["O", "4e", 0.0713, 0.6698, 0.5577], ["O", "4e", 0.1759, 0.1678, 0.6132], ["O", "4e", 0.1871, 0.6103, 0.127], ["O", "4e", 0.2365, 0.7205, 0.4305], ["O", "4e", 0.2592, 0.631, 0.6785], ["O", "4e", 0.2651, 0.0232, 0.4282], ["O", "4e", 0.3546, 0.0468, 0.6731], ["O", "4e", 0.4302, 0.678, 0.303], ["O", "4e", 0.4401, 0.6575, 0.0405], ["O", "4e", 0.447, 0.5059, 0.7819]], "relaxed_in": "r²SCAN+U (U = 1 eV on Cr)", "starting_structure": "a calculated one from the Materials Cloud three-dimensional crystals database, as copied in the data set Massive Atomic Diversity"}, "values": {"electron_mass_mₑ": 42, "electron_masses_by_direction_mₑ": {"along c": 20, "along b": 49, "normal to the bc plane": "over 50"}, "electron_density_of_states_mass_mₑ": 15, "effective_density_of_conduction_states_at_300_K_per_cm3": 1.4e+21, "conduction_bottom_at": "near k = (0.07, 0.21, −0.46)", "distance_to_the_next_conduction_band_of_its_spin_eV": 0.01, "hole_mass_mₑ": 32, "hole_masses_by_direction_mₑ": {"at 2° from the normal to the ab plane": 12, "at 2° from a": "over 50", "along b": "over 50"}, "hole_density_of_states_mass_mₑ": 11, "effective_density_of_valence_states_at_300_K_per_cm3": 9.6e+20, "valence_top_at": "zone-boundary point k = (0.5, 0, −0.5)", "distance_to_the_next_valence_band_of_its_spin_eV": 0.04}, "ground_state": {"method": "r²SCAN+U", "program": "dft", "energy_above_hull_meV_per_atom": 0, "magnetic_order": "antiferromagnetic"}, "notes_on_the_results": {"notes": ["The conduction band comes within 0.02 eV of its bottom at a point near k = (0.46, 0.25, −0.47) too.", "Electrons, whose edge lies at a point near k = (0.07, 0.21, −0.46): 19.8 mₑ along c, 49.1 along b and 4500 normal to the bc plane, with a harmonic mean of 42.2. Their band comes within 0.02 eV of that edge at a point near k = (0.46, 0.25, −0.47), where the gap counts as direct. Their density-of-states mass, with all bands and valleys, is 14.5 mₑ. At the edge's own wavevector, the next band of its spin lies 0.05 eV higher. Among the states within 0.1 eV of the edge, that vertical distance falls to about 0.01 eV.", "The valence band comes within 0.02 eV of its top at a point near k = (0.46, 0.25, −0.47) too.", "Holes, whose edge lies at the zone-boundary point k = (0.5, 0, −0.5): 11.9 mₑ at 2° from the normal to the ab plane, 110 at 2° from a and 2400 along b, with a harmonic mean of 32.3. Their band comes within 0.02 eV of that edge at a point near k = (0.46, 0.25, −0.47), where the gap counts as direct. Their density-of-states mass, with all bands and valleys, is 11.3 mₑ. At the edge's own wavevector, the next band of its spin lies 0.07 eV lower. Among the states within 0.1 eV of the edge, that vertical distance falls to about 0.04 eV.", "HSE06 puts the conduction bottom at zone-boundary point k = (0.5, 0, −0.5), so the electrons' masses may differ from these."], "on_the_method": {"known_error": "We have no test on magnets or on bands as narrow as its electrons' and holes', whose masses depend strongly on the functional and the U, and whose real carriers often hop as small polarons."}}, "run_times": {"this_property": ["r²SCAN+U single point with band energies, 7 runs (64 atoms, 36 k-points, spin-polarised): from 50 s (bands at 1 k-point) to 6.2 min (bands at 160 k-points) on 16 vCPUs (AMD EPYC), summing to 29 min.", "BoltzTraP2, band interpolation and Boltzmann transport (64 atoms, 20 bands, 190 irreducible k-points): 4 s on 4 vCPUs (AMD EPYC).", "Together these used 7.7 vCPU-hours."]}}